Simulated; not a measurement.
{"film": "amorphous In–Ga–Zn oxide (In:Ga:Zn = 1:1:2)", "defect": "an oxygen vacancy", "method": "Plane-wave PAW DFT in VASP 6.6.1, with the potentials In_d, Ga_d_GW, Zn, O and H, at 450 eV, in a periodic amorphous cell of about 72 metal atoms, made self-consistent at the one k-point (¼, ¼, ¼). Each run begins with a rough one in PBEsol, which in a charged cell gives a BRMIX warning, as it starts from neutral atoms. Every run is a single point at a structure that r²SCAN relaxed in our DFT code, in a cell that a learned potential had quenched. A defect's structure is a minimum from a search about one site. It needn't be the lowest there, nor its charge the stable one. The cell has one defect for about 100 O, and a uniform background cancels any charge. Its O are matched to the perfect film's by the least movement, which also names any vacant site, and a distance from the defect is from the nearest of that site and its H. r²SCAN and LAK are meta-GGAs, and HSE06 is a screened hybrid. A quadrupole coupling, as NMR sees it, is C_Q = eQV_zz/h, where V_zz is the largest principal value in size of the electric field gradient at the nucleus, with the atoms at rest and no spin. η is that tensor's asymmetry, from 0 to 1, and near 1 the sign of C_Q means little. Q is 2.85783 for ²H, −25.58 for ¹⁷O, 772 for ¹¹⁵In, 107 for ⁷¹Ga and 122 for ⁶⁷Zn, in mb (Pyykkö, Mol. Phys. 116, 1328, 2018), the last good to 8%. The cores are frozen, so their polarisation is left out. The atoms described are any H, any hydroxyl's O, the nearest metal to any H on metal and, where electrons are trapped, the nearby metal or pair of metals whose spheres gain most s electrons in r²SCAN. Beside an H, those must also match the metals that hold the electrons in our DFT code. If that leaves no O or no metal, the most changed one is added, which is that within 4 Å whose 1s level the defect moves most, up or down. In, Ga and Zn count as bonded to O within 2.65, 2.35 and 2.5 Å, and to H within 2.45, 2.2 and 2.25, and H to O within 1.3.", "film's_making": "The film is modelled by 8 cubic, periodic and stoichiometric cells of 162 atoms, with no surface and no hydrogen of their own. A learned potential cooled each from a melt, at 30 K/ps from 1,900 to 700 K, at no pressure. Most compositions were cooled more slowly, but those like this one then tend to crystallise. r²SCAN relaxed the cells to zero pressure, though a cube keeps a shear stress of about 1 GPa, and aged them: it put a vacancy (neutral, and +2) or a proton at each O, or a hydride beside each metal atom, relaxed, undid that and relaxed again, and kept any form that was over 0.04 eV lower with no O–O or metal–metal bond. A wider search can still find lower ones. A sputtered or ALD film isn't made so, and its structure may differ.", "known_errors": "Against PySCF's r²SCAN with all electrons in 11 small molecules, the gradients at In, Ga and Zn were on average 10 to 12% too small with the usual potentials, and 2 to 4% with semicore ones, which free the next s and p shells. With either they were about 4% too small at O, and 3% too large at H. In four cells of amorphous InGaZnO₄, semicore potentials raised In's by 10%, Ga's by 9% and Zn's by 4%. No value here is corrected for that. In five defects' cells with the usual potentials, a cutoff of 600 eV or four k-points moved an element's in r²SCAN by under 1% on average. No larger cell was tried, and no second code has repeated a film.", "lab_check": "Against seven measured couplings of Zn, Ga and O in crystalline oxides and hydroxides, r²SCAN's median miss was 20%, which misses our bar of 15%, LAK's 20% and HSE06's 18%. r²SCAN's were 20 to 26% too small at three Ga, 43% at the one Zn, and up to 17% too large at three O. With semicore potentials, which we tried afterwards, its median miss was 18%. We found none at In or H, or in a film.", "series": "Quadrupole couplings: oxygen vacancies in amorphous In–Ga–Zn oxide (In:Ga:Zn = 1:1:2)", "cell": {"name": "cell 1, site 112", "atoms_with_no_defect": "In18 Ga18 Zn36 O90", "side_Å": 12.81, "film's_density_g/cm³": 5.67}, "charge": "0", "metals_about_the_vacant_site_in_the_perfect_film": "In2Ga", "atoms_within_4_Å_of_the_defect_or_described_below,_by_their_numbers_in_this_cell,_xyz_in_Å": "the vacant site: 0.00 0.00 0.00; In 13: -0.97 -0.09 1.76; In 5: 0.47 -2.33 0.54; Ga 20: 1.09 2.35 0.06; O 160: 1.84 1.36 -1.23; O 88: 0.30 2.06 1.71; O 97: 2.36 -1.75 -0.16; O 153: -1.33 -2.67 -0.53; Zn 36: 3.01 -0.13 -0.80; O 150: -2.36 1.48 -1.95; O 140: -0.32 3.34 -0.61; O 152: -2.12 1.65 2.66; In 7: -1.64 3.18 1.25; O 110: -2.65 -1.58 2.27; O 85: -0.49 -0.45 3.80; O 119: 0.55 -3.00 2.56", "about_this_form": ["In r²SCAN this form's highest filled level lies 0.3 to 0.7 eV under the conduction edge. "], "nuclei": [{"nucleus": "¹⁷O of atom 152", "is": "the most changed O within 4 Å", "neighbours_(and_how_many_O_each_metal_has)": "Zn at 1.94 Å (4 O), In at 2.13 Å (5 O), In at 2.27 Å (4 O), In at 2.38 Å (5 O)", "from_the_defect_Å": 3.78, "in_the_perfect_film": "Zn at 1.90 Å (4 O), In at 2.10 Å (6 O), In at 2.21 Å (6 O)", "moved_from_there_Å": 0.63, "in_the_perfect_film_in_r²SCAN": {"C_Q_MHz": 4.2, "η": 0.37}, "C_Q_MHz": {"r²SCAN": 2.08, "LAK": 1.88, "HSE06": 2.27}, "η": {"r²SCAN": 0.52, "LAK": 0.53, "HSE06": 0.54}}, {"nucleus": "¹¹⁵In of atom 13", "is": "a metal with a share of the trapped electrons", "neighbours": "O at 2.14, 2.27, 2.31 and 2.50 Å; nearest metal In at 2.93 Å", "from_the_defect_Å": 2.01, "in_the_perfect_film": "O at 2.09, 2.13, 2.21, 2.26, 2.26 and 2.31 Å; nearest metal Zn at 2.98 Å", "moved_from_there_Å": 0.37, "s_electrons_gained_in_r²SCAN": 0.24, "in_the_perfect_film_in_r²SCAN": {"C_Q_MHz": 221, "η": 0.96}, "C_Q_MHz": {"r²SCAN": -312, "LAK": -318, "HSE06": -333}, "η": {"r²SCAN": 0.21, "LAK": 0.19, "HSE06": 0.2}}, {"nucleus": "¹¹⁵In of atom 5", "is": "a metal with a share of the trapped electrons", "neighbours": "O at 2.10, 2.10, 2.12 and 2.13 Å; nearest metal In at 2.93 Å", "from_the_defect_Å": 2.44, "in_the_perfect_film": "O at 2.05, 2.09, 2.13, 2.13 and 2.20 Å; nearest metal Zn at 3.18 Å", "moved_from_there_Å": 0.63, "s_electrons_gained_in_r²SCAN": 0.05, "in_the_perfect_film_in_r²SCAN": {"C_Q_MHz": 102, "η": 0.49}, "C_Q_MHz": {"r²SCAN": 92, "LAK": 94, "HSE06": 95}, "η": {"r²SCAN": 0.28, "LAK": 0.25, "HSE06": 0.35}}], "other_atoms_within_4_Å": {"columns": "the atom (and its neighbours), its distance from the defect in Å, C_Q in MHz in the perfect film in r²SCAN, the same here in r²SCAN, LAK and HSE06, and η here in r²SCAN", "rows": ["Ga 20 (4 O) 2.59 22.1 27.9 27.9 28.8 0.83", "O 160 (Ga2Zn) 2.60 5.98 5.16 4.78 5.36 0.41", "O 88 (In2GaZn) 2.70 -1.92 2.29 2.20 2.43 0.64", "O 97 (InZn2, was InZn3) 2.95 -2.36 4.05 3.69 4.28 0.83", "O 153 (In2Zn) 3.03 5.37 6.11 5.66 6.38 0.45", "Zn 36 (4 O) 3.12 23.2 -21.8 -22.0 -22.9 0.74", "O 150 (GaZn2) 3.40 4.63 4.46 4.02 4.66 0.19", "O 140 (InGa2Zn) 3.41 -2.55 2.49 2.32 2.60 0.48", "In 7 (5 O, was 6 O) 3.79 -106 -138 -136 -148 0.54", "O 110 (InZn3) 3.83 1.59 -1.51 -1.45 -1.54 0.88", "O 85 (In2Zn2) 3.86 4.49 3.10 2.85 3.34 0.85", "O 119 (InGaZn, was In2Zn) 3.98 3.68 4.49 4.29 4.59 0.75"]}, "run_times": ["r²SCAN ground state, with core levels and field gradients, in VASP, 2 runs (161 to 162 atoms): 581 to 640 s each on 16 vCPUs (AMD EPYC, Intel Xeon).", "LAK ground state, with core levels and field gradients, in VASP (161 atoms): 615 s on 16 vCPUs (Intel Xeon).", "HSE06 ground state, with core levels and field gradients, in VASP (161 atoms): 2,406 s on 16 vCPUs (Intel Xeon)."]}